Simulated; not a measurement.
{"formula": "Ca3Sb2Te2S4", "space_group": "R-3m", "property": "refractive index and optical absorption", "method": {"name": "r²SCAN with spin–orbit coupling, by independent particles, with the shift that would give HSE06's gap without the coupling, and without excitons, local fields or phonons", "program": "dft", "known_error": "In our tests it missed 15 measured gaps of compounds of Tl, Pb or Bi by 0.4 eV on average, mostly too low, and eight refractive indices were 4% too high."}, "notes": ["Each transition is smeared by 0.1 eV, which limits how well an onset is placed.", "Local fields would lower the index and the absorption most for light polarised perpendicular to its layers. In our tests on four layered semiconductors, that index less the one within the layers was 0.2 to 0.6 too high, so a large birefringence may be half the real one, and a small one many times too small or of the wrong sign.", "The onsets share the error of HSE06's gap. In our tests on 150 semiconductors to which it gave 1 to 4 eV, HSE06 missed the measured gap by 0.3 eV on average, and was up to about 1 eV too narrow in ionic ones.", "The remaining notes are on the crystal's structure and ground state.", "The gap in r²SCAN+rVV10 is typically 20 to 30% too narrow, by our tests.", "With spin–orbit coupling a gap in r²SCAN+rVV10 is usually too narrow, so it needn't be nearer the real one than the gap without."], "caution": "Some of these results are doubtful; see the notes after them.", "values": {"refractive_index_at_long_wavelengths": 3.25, "electronic_permittivity": 10.6, "refractive_index_at_589_nm": 4.05, "refractive_index_at_589_nm_by_polarisation": {"across c": 4.26, "along c": 3.61}, "birefringence_at_long_wavelengths": 0.237, "birefringence_at_589_nm": 0.652, "abbe_number": null, "onset_of_direct_absorption_at_1_per_μm_eV": 1.31, "onset_above_band_gap_eV": 0.07, "onset_of_direct_absorption_at_10_per_μm_eV": 1.99, "direct_absorption_at_589_nm_per_μm": 16, "efficiency_of_an_ideal_solar_cell_0.5_μm_thick_by_direct_absorption_percent": 30.6}, "structure": {"cell": {"a": 4.083, "c": 60.004}, "sites": [["Ca", "3a", 0, 0, 0], ["Ca", "6c", 0, 0, 0.2794], ["Sb", "6c", 0, 0, 0.4433], ["Te", "6c", 0, 0, 0.1939], ["S", "6c", 0, 0, 0.0804], ["S", "6c", 0, 0, 0.3603]], "relaxed_in": "r²SCAN+rVV10", "starting_structure": "a calculated one, made by putting other elements into a structure from the Materials Project or the Crystallography Open Database and relaxing it with the learned potential PET-OMat"}, "ground_state": {"method": "r²SCAN+rVV10", "program": "dft", "energy_above_hull_meV_per_atom": 31, "magnetic_order": "none"}, "notes_on_the_results": {"notes": ["Every transition is moved up by 0.22 eV, which without the coupling would make the least direct gap 1.54 eV, as in HSE06. The coupling narrows r²SCAN's least direct gap by 0.30 eV, to 1.02 eV, which the shift makes 1.24 eV. It narrows r²SCAN's band gap by 0.30 eV, and the same change turns the 1.54 eV in HSE06 into 1.24 eV.", "The absorption at 589 nm is rough: near that height above the edge, a sum on this k-mesh without the coupling is up to 20% off the converged absorption. The absorption that is given below without the coupling is the converged one.", "Some polarisation reaches 1 per μm at 1.29 eV, and at 1.55 eV all of them do, a spread of 0.27 eV. By axis, it is first reached at 1.29 eV across c and 1.55 eV along c.", "Up to 8 eV, the mean ε₂, smoothed, has a peak of 16 at 3.7 eV.", "Light of 589 nm lies above the direct gap, so the index there is the real part of a complex one, which we haven't tested and which can change fast with the wavelength. The mean index rises by 0.1069 from 656 to 486 nm, for an Abbe number of 28.5, which doesn't count, since the crystal absorbs at or near those wavelengths.", "Sunlight (AM1.5G) offers 38.0 mA/cm² above the band gap of 1.24 eV, of which a film 500 nm thick on a mirror, with no reflection at its front, absorbs 35.2. With only the radiative loss of a perfect absorber with that gap, a film's efficiency would be 30.6%.", "Without the coupling, by the same functional and shift, absorption would reach 1 per μm at 1.73 eV, which is 0.19 eV above its band gap of 1.54 eV; the spread between polarisations would be 0.16 eV; at 589 nm the absorption would be 13 per μm and the index 4.01; a film's efficiency would be 26.3%.", "The remaining notes are on the crystal's structure and ground state.", "The crystal's relaxation moved far from the starting structure."]}, "run_times": {"this_property": ["r²SCAN single point, 2 runs (11 atoms): 8 s (49 k-points) and 14 s (169 k-points) on 4 vCPUs (AMD EPYC).", "r²SCAN single point with band energies, 2 runs (11 atoms, 49 k-points): 7 s (bands at 3 k-points) and 11 s (bands at 28 k-points) on 4 vCPUs (AMD EPYC).", "HSE06 single point with band energies (11 atoms, 64 k-points, bands at 2 k-points): 36 s on 16 vCPUs (AMD EPYC).", "r²SCAN+SOC single point with band energies (11 atoms, 49 k-points, with a search for the band edges over many further k-points): 10 s on 16 vCPUs (AMD EPYC).", "r²SCAN+SOC single point with independent-particle optics (11 atoms, 49 k-points, 3,136-point k-mesh for the optics, 136 empty bands): 43 min on 16 vCPUs (AMD EPYC).", "r²SCAN single point with independent-particle optics (11 atoms, 49 k-points, 3,136-point k-mesh for the optics, 68 empty bands): 1.8 min on 16 vCPUs (AMD EPYC).", "r²SCAN single point with independent-particle optics (11 atoms, 64 k-points, 68 empty bands): 2.5 min on 4 vCPUs (AMD EPYC).", "Together these used 12 vCPU-hours."]}}